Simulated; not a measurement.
{"formula": "YInO3", "space_group": "Pnma", "property": "Raman spectrum", "method": {"name": "harmonic modes at Γ, from force constants, Born charges and Raman tensors by perturbation theory in r²SCAN, with Placzek's formula for a powder's areas at 532 nm and 300 K, off resonance", "program": "The DFT code, with our own scripts for the modes, their symmetries and their areas", "known_error": "In our tests on 40 insulators, half of 110 measured Raman lines were met within 1.4%, and nine in ten within 7%; the line of largest area was the one that is measured strongest in 8 of 10 crystals (whose spectra we took from memory), and no efficiency was set against a measured one."}, "notes": ["Strongest means of largest area. Widths aren't calculated, and a narrow line may stand taller.", "Only a few kinds of bond are examined in naming a mode's motion, so it may also stretch others.", "Wavevectors q are in the reciprocal axes of the conventional cell.", "The remaining notes are on the crystal's structure and ground state.", "The gap in r²SCAN is typically 20 to 30% too narrow, by our tests."], "caution": "Some of these results are doubtful; see the notes after them.", "structure": {"cell": {"a": 5.808, "b": 8.118, "c": 5.484}, "sites": [["Y", "4c", 0.0649, 0.25, 0.477], ["In", "4a", 0, 0, 0], ["O", "4c", 0.4309, 0.25, 0.6431], ["O", "8d", 0.1914, 0.5745, 0.6873]], "relaxed_in": "r²SCAN", "starting_structure": "a calculated one from the Materials Cloud three-dimensional crystals database, as copied in the data set Massive Atomic Diversity"}, "values": {"lines_allowed_by_symmetry": 24, "strongest_line_cm-1": 420, "strongest_line_percent_of_area": 16, "strongest_line_efficiency_1e-9_per_cm_per_sr": 42, "total_efficiency_1e-9_per_cm_per_sr": 260, "lines": [{"frequency_cm-1": 101, "symmetry": "B1g", "area_percent_of_strongest": 18, "kinetic_energy_and_motion": "O 58%, Y 42%"}, {"frequency_cm-1": 104, "symmetry": "B3g", "area_percent_of_strongest": 4, "kinetic_energy_and_motion": "Y 69%, O 31%"}, {"frequency_cm-1": 136, "symmetry": "Ag", "area_percent_of_strongest": 16, "kinetic_energy_and_motion": "Y 93%"}, {"frequency_cm-1": 138, "symmetry": "B2g", "area_percent_of_strongest": "<1", "kinetic_energy_and_motion": "Y 93%"}, {"frequency_cm-1": 153, "symmetry": "Ag", "area_percent_of_strongest": 13, "kinetic_energy_and_motion": "Y 56%, O 44%"}, {"frequency_cm-1": 210, "symmetry": "B2g", "area_percent_of_strongest": 23, "kinetic_energy_and_motion": "Y 93%"}, {"frequency_cm-1": 218, "symmetry": "B1g", "area_percent_of_strongest": 60, "kinetic_energy_and_motion": "O 55%, Y 45%; stretches Y–O"}, {"frequency_cm-1": 259, "symmetry": "Ag", "area_percent_of_strongest": 26, "kinetic_energy_and_motion": "O 56%, Y 44%; stretches Y–O"}, {"frequency_cm-1": 275, "symmetry": "B3g", "area_percent_of_strongest": 2, "kinetic_energy_and_motion": "O 70%, Y 30%"}, {"frequency_cm-1": 305, "symmetry": "Ag", "area_percent_of_strongest": 66, "kinetic_energy_and_motion": "O 98%"}, {"frequency_cm-1": 306, "symmetry": "B2g", "area_percent_of_strongest": 5, "kinetic_energy_and_motion": "O 91%; stretches Y–O"}, {"frequency_cm-1": 335, "symmetry": "B2g", "area_percent_of_strongest": 27, "kinetic_energy_and_motion": "O 98%"}, {"frequency_cm-1": 347, "symmetry": "B1g", "area_percent_of_strongest": 60, "kinetic_energy_and_motion": "O 95%; stretches In–O and Y–O"}, {"frequency_cm-1": 387, "symmetry": "B3g", "area_percent_of_strongest": 48, "kinetic_energy_and_motion": "O 100%; stretches In–O"}, {"frequency_cm-1": 420, "symmetry": "Ag", "area_percent_of_strongest": 100, "kinetic_energy_and_motion": "O 98%; stretches In–O and Y–O"}, {"frequency_cm-1": 429, "symmetry": "B1g", "area_percent_of_strongest": "<1", "kinetic_energy_and_motion": "O 100%; stretches In–O"}, {"frequency_cm-1": 437, "symmetry": "B3g", "area_percent_of_strongest": 39, "kinetic_energy_and_motion": "O 99%; stretches Y–O"}, {"frequency_cm-1": 445, "symmetry": "Ag", "area_percent_of_strongest": 41, "kinetic_energy_and_motion": "O 98%; stretches Y–O"}, {"frequency_cm-1": 462, "symmetry": "B2g", "area_percent_of_strongest": 32, "kinetic_energy_and_motion": "O 98%; stretches Y–O"}, {"frequency_cm-1": 477, "symmetry": "Ag", "area_percent_of_strongest": 38, "kinetic_energy_and_motion": "O 100%; stretches Y–O and In–O"}, {"frequency_cm-1": 534, "symmetry": "B2g", "area_percent_of_strongest": 3, "kinetic_energy_and_motion": "O 100%; stretches Y–O"}, {"frequency_cm-1": 561, "symmetry": "B1g", "area_percent_of_strongest": "<1", "kinetic_energy_and_motion": "O 93%; stretches In–O"}, {"frequency_cm-1": 619, "symmetry": "B3g", "area_percent_of_strongest": 3, "kinetic_energy_and_motion": "O 100%; stretches In–O"}, {"frequency_cm-1": 630, "symmetry": "B2g", "area_percent_of_strongest": "<1", "kinetic_energy_and_motion": "O 100%; stretches In–O"}], "optical_modes_by_where_symmetry_allows_them": {"Raman": "7Ag + 5B1g + 7B2g + 5B3g", "infrared": "9B1u + 7B2u + 9B3u", "neither Raman nor infrared": "8Au"}, "mean_electronic_permittivity": 4.22}, "ground_state": {"method": "r²SCAN", "program": "dft", "energy_above_hull_meV_per_atom": 44, "magnetic_order": "none"}, "notes_on_the_results": {"notes": ["The line at 305 cm⁻¹ is 66% as strong as the strongest, so the calculation's error could make them change places.", "In the vibration at 420 cm⁻¹, with the largest move of an atom taken as 0.1 Å, the first-order changes of length include −0.07 to +0.09 Å for In–O (2.13 to 2.21 Å long, and changing most at 2.13) and −0.08 to +0.10 Å for Y–O (2.22 to 2.56 Å long, and changing most at 2.22).", "For the three strongest lines, the sites with at least 15% of the kinetic energy are: O2 (60%) and O1 (38%) in the Ag line at 420 cm⁻¹; O1 (91%) in the Ag line at 305 cm⁻¹; O2 (64%) and O1 (31%) in the B1g line at 347 cm⁻¹. An element's sites are numbered in the structure's order.", "Its harmonic spectrum, by frozen waves, has a mode of 30i cm⁻¹ at q = (1/2, 0, 1/2), so the crystal may distort at 0 K, and all of this is for the undistorted structure.", "The remaining notes are on the crystal's structure and ground state.", "Another structure of this formula, a measured one (COD 4031663) in space group P6_3cm, lies 40 meV per atom below the crystal."]}, "run_times": {"this_property": ["r²SCAN DFPT Γ-point phonons, permittivity and Born charges with their ground state (20 atoms, 36 k-points, further k-points of its own for the field's response): 50 s on 16 vCPUs (AMD EPYC).", "r²SCAN DFPT Γ-point phonons with their ground state (20 atoms, 150 k-points): 83 s on 16 vCPUs (AMD EPYC).", "r²SCAN DFPT Raman tensors and χ⁽²⁾ with their ground state (20 atoms, 18 k-points, 75-point k-mesh for the density and further k-points of its own for the field's response): 99 s on 16 vCPUs (AMD EPYC).", "Together these used 62 vCPU-minutes."]}}